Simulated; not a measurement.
{"material": "amorphous Si₃₈Ca₃₅B₂₇ oxynitride with 19% N", "nominal_atomic_percent": {"B": 11.33, "Ca": 14.68, "N": 11.03, "O": 47.02, "Si": 15.94}, "how_its_cells_were_made": "The learned potential PET-MAD-S 1.6 cooled 6 melts of about 100 atoms (starting temperature 3800 to 4300 K) at 100 to 120 K/ps, with its pressure corrected to DFT's, to 45% of their starting temperature, and then to 300 K in a few ps. VASP, in r²SCAN+rVV10 without spin, then relaxed each glass's atoms and volume at 0 K. Springs kept the hot anions from pairing. So fast a quench leaves more disorder than a real glass has, and the composition may really crystallise or unmix.", "caution": "Some of these results are doubtful; see the notes after them.", "cell": "Number 3 of 6. One cell's values scatter about the glass's.", "atoms_in_the_cell": {"B": 11, "Ca": 15, "N": 11, "O": 47, "Si": 16}, "structure": {"method": "A learned potential's quench, last relaxed in r²SCAN+rVV10 by our DFT code.", "cubic_cell_side_angstrom": 10.846, "positions_angstrom": {"B": [[6.12, 6.72, 5.17], [3.83, 2.29, 9.77], [9.37, 5.44, 3.95], [6.89, 3.23, 2.46], [0.64, 9.05, 0.77], [3.96, 6.56, 9.04], [3.22, 0.24, 8.77], [1.59, 1.85, 3.67], [5.87, 3.07, 6.46], [10.81, 4.3, 9.77], [6.86, 7.22, 10.26]], "Ca": [[1.81, 8.72, 9.21], [0.72, 5.44, 7.36], [7.81, 7.64, 7.21], [2.09, 2.0, 6.98], [9.02, 1.77, 4.68], [10.1, 8.81, 3.7], [0.78, 1.53, 10.04], [8.24, 2.38, 10.58], [2.81, 0.27, 1.5], [2.77, 4.24, 0.35], [4.39, 8.91, 7.09], [9.28, 9.67, 9.98], [9.4, 6.58, 0.84], [5.87, 10.38, 10.46], [5.15, 8.75, 3.54]], "N": [[3.68, 8.42, 1.58], [3.28, 10.82, 6.01], [2.86, 8.76, 4.14], [1.15, 3.92, 9.35], [9.59, 4.74, 10.13], [8.88, 5.27, 7.41], [5.89, 7.73, 0.16], [4.53, 3.49, 9.98], [8.85, 4.48, 4.66], [10.05, 6.33, 3.2], [7.97, 6.86, 9.6]], "O": [[0.66, 7.71, 7.48], [5.72, 6.48, 3.86], [6.69, 1.14, 8.97], [6.79, 5.8, 5.91], [2.48, 4.27, 6.56], [10.35, 2.25, 0.9], [5.08, 0.27, 4.06], [5.84, 3.9, 3.1], [1.89, 0.17, 8.52], [9.18, 10.8, 3.2], [3.86, 1.49, 8.59], [0.63, 4.45, 1.92], [7.0, 1.89, 3.01], [10.23, 9.93, 7.76], [5.15, 5.91, 8.81], [1.01, 8.93, 2.13], [9.44, 8.27, 5.82], [8.9, 8.73, 1.61], [7.68, 3.68, 1.54], [1.79, 0.43, 3.75], [2.33, 2.59, 4.66], [5.92, 7.96, 5.67], [1.16, 5.01, 4.51], [3.94, 9.98, 9.16], [10.68, 1.58, 6.57], [3.71, 4.84, 4.11], [7.26, 9.52, 8.44], [1.93, 2.28, 2.25], [3.31, 7.28, 8.14], [9.63, 1.1, 9.1], [0.88, 10.25, 0.18], [0.18, 8.02, 0.01], [6.78, 10.08, 2.61], [5.31, 3.84, 7.38], [7.11, 4.25, 9.3], [5.03, 0.75, 1.45], [8.06, 0.13, 0.56], [8.31, 0.59, 6.82], [7.22, 3.2, 6.15], [5.84, 10.76, 6.62], [0.75, 9.66, 5.52], [2.93, 1.85, 10.71], [3.45, 6.55, 10.38], [0.12, 2.32, 3.63], [5.05, 2.23, 5.74], [1.91, 6.58, 2.54], [4.51, 5.76, 1.69]], "Si": [[7.02, 0.15, 7.78], [0.75, 5.62, 3.07], [2.22, 10.13, 4.88], [4.41, 7.17, 0.76], [4.75, 0.66, 5.63], [5.96, 0.67, 2.73], [2.5, 4.18, 4.99], [9.8, 0.7, 7.55], [8.33, 10.21, 1.97], [10.72, 8.82, 6.63], [2.4, 8.15, 2.65], [8.01, 4.67, 6.11], [5.5, 4.29, 8.93], [8.41, 5.25, 9.04], [4.95, 5.2, 3.16], [0.36, 2.81, 2.08]]}}, "density": {"method": "The volume that VASP's r²SCAN+rVV10 gave after the learned potential's quench.", "known_error": "It was 4% from the measured density (root mean square) in 45 oxide glasses and dense films.", "g_per_cm3": 2.7}, "thermal_conductivity": {"method": "Calculated by the harmonic theory of Allen and Feldman, in r²SCAN+rVV10 without spin, by our plane-wave PAW DFT code. That relaxed the cell's atoms again at its volume, to 0.003 eV/Å, and found its force constants by perturbation theory, at 500 eV and Γ. They were interpolated to 4×4×4 wavevectors, with the long-ranged forces of the Born charges. A mode's diffusivity sums its couplings to the others by the heat flux, and we gave that sum's delta function a Gaussian's standard deviation of 1.4 meV, which is four spacings of the lower half of the modes. The modes have Bose–Einstein statistics, and the structure is frozen at every temperature. Anharmonicity, the long free paths of sound waves, any electrons' heat and a film's interfaces are left out.", "known_error": "It usually reads low, and it failed its check on films. For about 55 bulk oxide glasses at room temperature, it gave a median 0.8 of the measured value, and 0.65 to 1.1 for eight in ten. About a quarter of those were measured as diffusivities, which we multiplied by our own heat capacities. For 19 oxide and nitride films the median was 0.8 too, but that range was 0.5 to 1.6, and it predicted the changes between one laboratory's films no better than assuming none. In–Zn and In–Ga–Zn oxides read 0.45 to 0.75, and no oxide of Hf or Zr could be checked. Other temperatures are nearly unchecked, and the cold values can be much lower still, as Si₃N₄'s was at 100 K.", "at_300_k_w_per_m_k": 0.814, "along_x_y_and_z_at_300_k_w_per_m_k": [0.814, 0.762, 0.865], "by_temperature_w_per_m_k": {"100 K": 0.455, "150 K": 0.608, "200 K": 0.704, "250 K": 0.768, "300 K": 0.814, "400 K": 0.873, "500 K": 0.909, "600 K": 0.932}}, "dielectric_response": {"method": "Perturbation theory in r²SCAN+rVV10 by our DFT code, on a shifted 2×2×2 mesh, with the ions' part from the harmonic modes at Γ. One soft mode can dominate that part in a cell.", "known_error": "These weren't themselves checked against measurements. In 356 oxide cells both constants were a median 2% above those of a method in VASP, whose static constant erred by about 25% against measured oxides. That one was 1.6 to 1.8 times too high for five of nine films with much La or Zr, and only 0.4 to 0.6 of the four highest measured constants, those of Nb₂O₅, SrTa₂O₆, LaLuO₃ and a bismuth borate.", "electronic_dielectric_constant": 2.86, "static_dielectric_constant": 7.88, "mean_born_charges_e": {"B": 1.98, "Ca": 2.36, "N": -2.11, "O": -1.8, "Si": 3.17}}, "notes_on_the_results": {"caution": ["In this cell, as last relaxed in r²SCAN+rVV10 by our DFT code, boron has only two neighbours within 2 Å at 3 of 11 sites. The learned potential's fast quench often leaves such atoms, which a real glass needn't have. In r²SCAN+rVV10, cells with them typically have a harmonic mode at 1,800 to 2,100 cm⁻¹, which cells without them lack."]}, "run_times": ["r²SCAN+rVV10 relaxation, perturbation theory with a field and Allen–Feldman sums in our DFT code (100 atoms): 379 s on 16 vCPUs (AMD EPYC)."]}